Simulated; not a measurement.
{"formula": "CrMnP2", "space_group": "Pmn2_1", "property": "relaxed structure and formation energy", "method": {"name": "r²SCAN", "program": "dft", "known_error": "On magnetic metals in our tests, it missed measured formation enthalpies by 0.08 eV per atom and volumes by 2% on average. Its competing phases and elements may have used one too. Put on one zero, their energies agreed within 0.13 meV per atom in nine of ten, but about one magnetic run in fifty ended in another state."}, "notes": ["A learned potential took the relaxation's first steps, and DFT finished it. No distortion of lower symmetry was looked for, except any that an order of spins or orbitals brings, so the crystal may be unstable against one.", "The hull is built from a list of measured and predicted phases of these elements, in the same method. Most of those were relaxed by a learned potential and then loosely by DFT, which in a few left the potential's cell as it was.", "In our tests the cohesive energies of 22 transition metals missed by 0.4 eV per atom on average, and a compound carries its elements' errors in proportion.", "The states at the Fermi level are averaged over about 0.1 eV.", "A label such as P1 counts that element's sites, in the structure's order.", "r²SCAN puts the magnetic metals Cr, Fe and Co too low in energy beside many of their compounds, so one that has been made can seem unstable, most of all where that element is among its competing phases. In our tests, the formation energies of CoSb, Co₂P, Zr₂Co, HfCo₂, FeGe, FeSi and Cr₃Si lay about 0.1 to 0.2 eV per atom above measured ones, but those of Pt's alloys with Cr or Fe (CrPt₃, FePt, FePt₃ and Fe₃Pt) lay about as far below.", "r²SCAN can give a metal moments that are too large, or that the real one lacks, and can choose the wrong order."], "structure": {"cell": {"a": 3.459, "b": 5.387, "c": 5.982}, "sites": [["Cr", "2a", 0, 0.238, 0], ["Mn", "2a", 0, 0.7367, 0.0882], ["P", "2a", 0, 0.0426, 0.3715], ["P", "2a", 0, 0.5531, 0.7183]], "relaxed_in": "r²SCAN", "before_relaxation": {"source": "a calculated one from the Open Quantum Materials Database", "space_group": "Pmn2_1", "cell": {"a": 3.079, "b": 5.297, "c": 5.957}, "sites": [["Cr", "2a", 0, 0.2446, 0], ["Mn", "2a", 0, 0.7461, 0.1077], ["P", "2a", 0, 0.0634, 0.3683], ["P", "2a", 0, 0.5594, 0.7376]]}}, "values": {"formation_energy_eV_per_atom": -0.552, "energy_above_hull_meV_per_atom": 13, "cohesive_energy_eV_per_atom": 3.92, "band_gap_eV": 0.0, "states_at_fermi_level_per_eV_per_atom": 0.25, "unenhanced_sommerfeld_coefficient_mJ_per_K2_per_mol_of_atoms": 0.59, "density_g_per_cm3": 5.03, "volume_Å3_per_atom": 13.93, "magnetic_order": "ferrimagnetic", "kind_of_order_is_decided_in_this_method": true, "net_moment_μB_per_formula_unit": 1.01, "dimensions_of_bonding": 3, "is_polar": true, "nearest_neighbours_Å": {"Mn–P": 2.36, "Cr–P": 2.39}, "neighbours": {"Cr": "6 P at 2.39 to 2.46 Å and 4 Mn (1 at 2.74, 1 at 2.75 and 2 at 3.01 Å) [CrP₆ octahedron, angles 73 to 103°]", "Mn": "6 P at 2.36 to 2.47 Å and 4 Cr (1 at 2.74, 1 at 2.75 and 2 at 3.01 Å) [MnP₆ octahedron, angles 74 to 102°]", "P1": "3 Mn (1 at 2.36 and 2 at 2.47 Å) and 3 Cr (2 at 2.42 and 1 at 2.46 Å)", "P2": "3 Cr (1 at 2.39 and 2 at 2.44 Å) and 3 Mn (1 at 2.42 and 2 at 2.46 Å)"}, "shortest_distances_of_other_pairs_Å": {"Cr–Cr": 3.46, "Mn–Mn": 3.46}, "lowest_mixture_of_other_formulas": [{"formula": "CrP", "space_group": "Pnma", "share_of_atoms": 0.5, "formation_energy_eV_per_atom": -0.571, "structure_is_from": "the Materials Project"}, {"formula": "MnP", "space_group": "Pnma", "share_of_atoms": 0.5, "formation_energy_eV_per_atom": -0.558, "structure_is_from": "the Materials Project"}], "energy_above_that_mixture_meV_per_atom": 13}, "notes_on_the_results": {"notes": ["Through its 6 P, Cr shares faces with 2 Mn, edges with 2 Cr and 4 Mn, and corners with 8 Cr (Cr–P–Cr 124 to 135°) and 4 Mn. Through its 6 P, Mn shares faces with 2 Cr, edges with 4 Cr and 2 Mn, and corners with 4 Cr and 8 Mn (Mn–P–Mn 123 to 135°).", "The formation energy is relative to antiferromagnetic bcc Cr, antiferromagnetic δ-Mn (lower in r²SCAN than its usual form) and black P (measured enthalpies usually start from red P or else from white P, which lies higher).", "Another structure of this formula, one from the Materials Project in space group Pmc2_1, lies 7 meV per atom below the crystal. That structure has a formation energy of −0.559 eV per atom and 14.2 Å³ per atom, and is listed with 8 atoms in its primitive cell. On its own mesh of k-points, that structure's gap is zero in r²SCAN (a full calculation may find another magnetic order, and a gap that differs by about 1 eV).", "Its electrons could fill whole bands, but these overlap the next by at least 0.94 eV."]}, "run_times": {"relaxation_and_ground_state": ["The learned potential PET-OMat, first guess at the structure, which DFT may not use (8 atoms): 7 s on 4 vCPUs (Intel Xeon).", "r²SCAN single point, 15 runs (8 atoms): from 14 s (90 k-points, spin-polarised) to 33 s (400 k-points, spin-polarised, light settings) on 4 vCPUs (AMD EPYC), summing to 5.9 min.", "r²SCAN single point, 27 runs (spin-polarised): from 10 s (8 atoms, 400 k-points, light settings) to 34 s (32 atoms, 128 k-points, light settings) on 16 vCPUs, summing to 7.0 min.", "r²SCAN relaxation, 7 runs (spin-polarised): from 11 s (8 atoms, 320 k-points, 2 steps) to 35 s (16 atoms, 192 k-points, 7 steps) on 16 vCPUs (AMD EPYC), summing to 2.6 min.", "r²SCAN single point, 2 runs (8 atoms, 450 k-points, spin-polarised, light settings): 4.1 to 4.7 min each on 4 vCPUs (AMD EPYC).", "r²SCAN single point, 2 runs (16 atoms, 240 k-points, spin-polarised, light settings): 1.9 to 5.8 min each on 16 vCPUs (AMD EPYC).", "r²SCAN single point with band energies (8 atoms, 770 k-points, bands at 330 k-points, spin-polarised): 25 s on 16 vCPUs (AMD EPYC).", "Together these used 5.7 vCPU-hours."]}}